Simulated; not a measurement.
{"formula": "PdPt6Sb2", "space_group": "Immm", "property": "orbital make-up of the electronic states", "method": {"name": "r²SCAN, with Löwdin's projections of the states", "program": "our DFT code", "known_error": "In our tests on 61 crystals, our DFT code and VASP agreed within 0.05 eV on a centre and 1 point on a share nine times in ten, but another choice of orbitals often changes a share by 10 to 60% of itself, and typically moves a centre by 0.1 eV, or by 0.3 for an early metal's d and 0.7 for a metal's p."}, "notes": ["Our DFT code projects the states on free atoms' orbitals, made orthogonal by Löwdin's method, and our own script averages over energy, so counts and shares are approximate.", "A shell's centre is the mean energy of the middle 80% of its filled states, over all its element's atoms, and its marks are the means around their 10% and 90% points. Its count includes its share of the bonds, so a formally empty shell has one too.", "Energies are from the Fermi level, and states are counted down to −12 eV, or −17 for Sb 5s and Sb 5p. A shell may have gaps between its marks, so its centre is a mean and needn't be a level. Weight in a distant band can pull a mark far out, and the centre too.", "Densities of states are of both spins, and are converged to about 5%, except beside narrow peaks and in dips. Those at the Fermi level are averaged over about 0.1 eV, so beside a steep edge they take in its tail.", "The rest of the states lies in shells that aren't named, such as most elements' outer s, or in no orbital, as between the atoms. Most metals' empty p shells aren't projected on, so their neighbours' counts and shares take in part of that weight.", "These states are calculated without spin–orbit coupling, which would split Pt 5d and Sb 5p."], "values": {"filled_shells": {"Pd 4d": {"electrons_per_atom": 9.3, "centre_eV": -2.44, "lower_mark_eV": -5.0, "upper_mark_eV": -0.8}, "Pt 5d": {"electrons_per_atom": 9.1, "centre_eV": -3.28, "lower_mark_eV": -5.7, "upper_mark_eV": -0.9}, "Sb 5s": {"electrons_per_atom": 1.6, "centre_eV": -10.48, "lower_mark_eV": -12.0, "upper_mark_eV": -2.8}, "Sb 5p": {"electrons_per_atom": 3.1, "centre_eV": -5.13, "lower_mark_eV": -7.5, "upper_mark_eV": -1.5}}, "states_at_the_fermi_level_per_eV_per_atom": 0.56, "mean_states_per_eV_per_atom_in_ranges_from_the_fermi_level": {"−1.5 to 0 eV": 1.06, "−0.3 to 0 eV": 0.64, "0 to 0.3 eV": 0.49, "0 to 1.5 eV": 0.41}, "shares_at_the_fermi_level_percent": {"Pt 5d": 60, "Sb 5p": 12, "Pd 4d": 11, "Sb 5s": 5, "the rest": 13}, "states_at_the_fermi_level_per_eV_per_atom_of_its_element": {"Pd 4d": 0.53, "Pt 5d": 0.5, "Sb 5s": 0.11, "Sb 5p": 0.3}}, "structure": {"cell": {"a": 4.106, "b": 5.716, "c": 13.359}, "sites": [["Pd", "2a", 0, 0, 0], ["Pt", "4i", 0, 0, 0.2104], ["Pt", "8l", 0, 0.2595, 0.3988], ["Sb", "4j", 0.5, 0, 0.3435]], "relaxed_in": "r²SCAN", "starting_structure": "a calculated one from the Alexandria database"}, "ground_state": {"method": "r²SCAN", "program": "our DFT code", "energy_above_hull_meV_per_atom": 115, "magnetic_order": "none"}, "notes_on_the_results": {"notes": ["Within 1.5 eV of the Fermi level the density of states, per eV and atom and averaged over about 0.1 eV, is highest (1.48) at −1.15 eV. Within 1.5 eV of the Fermi level it is lowest (0.31) at +1.05 eV."]}, "run_times": {"this_property": ["Our DFT code, r²SCAN single point with density of states (9 atoms, 9×9×9 k-mesh, 17×17×17 k-mesh for the density of states): 99 s on 16 vCPUs (Intel Xeon)."]}}